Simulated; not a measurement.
{"series": "A molecule breaks one of a surface atom's bonds (the proton's relay: none; the surface: α-cristobalite SiO₂(101) with 4.9 single silanols per nm²; the site: 1; the bond: to OH; the atom's end groups: (OH); the atom's bonds to the solid: 3; the reacting element: Ti)", "what_changes": "the etchant", "about": "These values are gathered from the members' own records, and the series may have further members that aren't given here. A pair of members is compared in the methods that have both. The methods disagree on it if two put it in opposite orders, each by more than any stated margin, and it's otherwise too close to tell if one is within that margin. Signs are counted likewise. A percentage is null where the mean size is within the margin. Agreement between methods doesn't show that they're right.", "quantities": [{"quantity": "the adsorption energy, in eV", "methods_and_checks": ["Plane-wave PAW DFT on slabs in VASP 6.6.1, with no zero-point terms. A learned potential proposed the structures, r²SCAN+rVV10 converged them, and any other method is a single point on those. Where 17 saddles from the same search were set against experiments, mostly for small molecules on silicon and metals, r²SCAN+rVV10's energy from the gas was off by 0.38 eV on average (70% of their mean size), and too low in 16. Against seven measured activation energies of eliminations from silanes, halodisilanes and germanes in the gas, r²SCAN+rVV10 with zero-point terms was off by 0.18 eV on average (8%), and missed our mark on the changes between like reactions (0.28 eV off, or about 100% of their mean size). On those molecules ωB97M-V (7%) and CCSD(T) (5%) met our marks. The highest step of one atom's removal didn't predict the measured activation energies of eight whole etches of Si and SiO₂, and missed our mark. Three of those, all by halogens or their atoms, had a stage for which no path to a stable product was found, and the other five were off by 0.8 eV on average (about 80%). These checks, and any counts of repeated searches, are from calculations in our DFT code, another code. The quickest 26 of 28 steps that were searched afresh in both codes had the same sort of outcome, though in one a search found only a part of the path. Their r²SCAN+rVV10 barriers and other energies differed by a mean 0.018 eV (under 2%), and by at most 0.05 eV but for two reaction energies (0.13 and 0.28 eV), whose searches probably found different products. The other 2 weren't compared. RPBE has no dispersion term, so can put a state that dispersion binds, as it does a large adsorbed molecule, far too high. The methods' agreement is therefore also counted without it. A value “on a cluster” is a hybrid's on the slab, corrected to the named method on a cluster that is cut from it, and so isn't independent of that hybrid's."], "members": [{"member": "HCl", "note": "Its own record lists a doubt. Its path starts with one bond already parted, for which no saddle was located.", "r²SCAN+rVV10": -0.47, "CCSD(T) on a cluster": -0.49, "HSE06-D3(BJ)": -0.49, "rev-vdW-DF2": -0.44, "RPBE": -0.17, "ωB97M-V on a cluster": -0.48}, {"member": "HF", "note": "Its own record lists a doubt. Its path starts with one bond already parted, for which no saddle was located.", "r²SCAN+rVV10": -0.71, "HSE06-D3(BJ)": -0.68, "rev-vdW-DF2": -0.65, "RPBE": -0.43}], "agreement": {"margin": 0.03, "all methods but CCSD(T) on a cluster and RPBE and ωB97M-V on a cluster": {"on_each_member's_sign": {"agree": 2, "disagree": 0}, "on_each_pair's_order": {"agree": 1, "disagree": 0}}, "all methods": {"on_each_member's_sign": {"agree": 2, "disagree": 0}, "on_each_pair's_order": {"agree": 1, "disagree": 0}}, "HSE06-D3(BJ) against r²SCAN+rVV10": {"on_each_member's_sign": {"agree": 2, "disagree": 0}, "on_each_pair's_order": {"agree": 1, "disagree": 0}, "mean_difference": 0.005, "mean_absolute_difference_as_percent_of_the_mean_size": 4.2, "mean_absolute_difference_in_changes_between_members_as_percent_of_their_mean_size": 20.8}, "rev-vdW-DF2 against r²SCAN+rVV10": {"on_each_member's_sign": {"agree": 2, "disagree": 0}, "on_each_pair's_order": {"agree": 1, "disagree": 0}, "mean_difference": 0.045, "mean_absolute_difference_as_percent_of_the_mean_size": 7.6, "mean_absolute_difference_in_changes_between_members_as_percent_of_their_mean_size": 12.5}, "RPBE against r²SCAN+rVV10": {"on_each_member's_sign": {"agree": 2, "disagree": 0}, "on_each_pair's_order": {"agree": 1, "disagree": 0}, "mean_difference": 0.29, "mean_absolute_difference_as_percent_of_the_mean_size": 49.2, "mean_absolute_difference_in_changes_between_members_as_percent_of_their_mean_size": 8.3}}}, {"quantity": "the reaction energy, in eV", "methods_and_checks": ["Plane-wave PAW DFT on slabs in VASP 6.6.1, with no zero-point terms. A learned potential proposed the structures, r²SCAN+rVV10 converged them, and any other method is a single point on those. Where 17 saddles from the same search were set against experiments, mostly for small molecules on silicon and metals, r²SCAN+rVV10's energy from the gas was off by 0.38 eV on average (70% of their mean size), and too low in 16. Against seven measured activation energies of eliminations from silanes, halodisilanes and germanes in the gas, r²SCAN+rVV10 with zero-point terms was off by 0.18 eV on average (8%), and missed our mark on the changes between like reactions (0.28 eV off, or about 100% of their mean size). On those molecules ωB97M-V (7%) and CCSD(T) (5%) met our marks. The highest step of one atom's removal didn't predict the measured activation energies of eight whole etches of Si and SiO₂, and missed our mark. Three of those, all by halogens or their atoms, had a stage for which no path to a stable product was found, and the other five were off by 0.8 eV on average (about 80%). These checks, and any counts of repeated searches, are from calculations in our DFT code, another code. The quickest 26 of 28 steps that were searched afresh in both codes had the same sort of outcome, though in one a search found only a part of the path. Their r²SCAN+rVV10 barriers and other energies differed by a mean 0.018 eV (under 2%), and by at most 0.05 eV but for two reaction energies (0.13 and 0.28 eV), whose searches probably found different products. The other 2 weren't compared. RPBE has no dispersion term, so can put a state that dispersion binds, as it does a large adsorbed molecule, far too high. The methods' agreement is therefore also counted without it. A value “on a cluster” is a hybrid's on the slab, corrected to the named method on a cluster that is cut from it, and so isn't independent of that hybrid's."], "members": [{"member": "HCl", "note": "Its own record lists a doubt.", "r²SCAN+rVV10": -0.25, "CCSD(T) on a cluster": -0.28, "HSE06-D3(BJ)": -0.32, "rev-vdW-DF2": -0.23, "RPBE": -0.3, "ωB97M-V on a cluster": -0.26}, {"member": "HF", "note": "Its own record lists a doubt.", "r²SCAN+rVV10": -0.4, "CCSD(T) on a cluster": -0.36, "HSE06-D3(BJ)": -0.4, "rev-vdW-DF2": -0.39, "RPBE": -0.58, "ωB97M-V on a cluster": -0.41}], "agreement": {"margin": 0.03, "all methods but CCSD(T) on a cluster and RPBE and ωB97M-V on a cluster": {"on_each_member's_sign": {"agree": 2, "disagree": 0}, "on_each_pair's_order": {"agree": 1, "disagree": 0}}, "all methods": {"on_each_member's_sign": {"agree": 2, "disagree": 0}, "on_each_pair's_order": {"agree": 1, "disagree": 0}}, "HSE06-D3(BJ) against r²SCAN+rVV10": {"on_each_member's_sign": {"agree": 2, "disagree": 0}, "on_each_pair's_order": {"agree": 1, "disagree": 0}, "mean_difference": -0.035, "mean_absolute_difference_as_percent_of_the_mean_size": 10.8, "mean_absolute_difference_in_changes_between_members_as_percent_of_their_mean_size": 46.7}, "rev-vdW-DF2 against r²SCAN+rVV10": {"on_each_member's_sign": {"agree": 2, "disagree": 0}, "on_each_pair's_order": {"agree": 1, "disagree": 0}, "mean_difference": 0.015, "mean_absolute_difference_as_percent_of_the_mean_size": 4.6, "mean_absolute_difference_in_changes_between_members_as_percent_of_their_mean_size": 6.7}, "CCSD(T) on a cluster against r²SCAN+rVV10": {"on_each_member's_sign": {"agree": 2, "disagree": 0}, "on_each_pair's_order": {"agree": 1, "disagree": 0}, "mean_difference": 0.005, "mean_absolute_difference_as_percent_of_the_mean_size": 10.8, "mean_absolute_difference_in_changes_between_members_as_percent_of_their_mean_size": 46.7}, "RPBE against r²SCAN+rVV10": {"on_each_member's_sign": {"agree": 2, "disagree": 0}, "on_each_pair's_order": {"agree": 1, "disagree": 0}, "mean_difference": -0.115, "mean_absolute_difference_as_percent_of_the_mean_size": 35.4, "mean_absolute_difference_in_changes_between_members_as_percent_of_their_mean_size": 86.7}, "ωB97M-V on a cluster against r²SCAN+rVV10": {"on_each_member's_sign": {"agree": 2, "disagree": 0}, "on_each_pair's_order": {"agree": 1, "disagree": 0}, "mean_difference": -0.01, "mean_absolute_difference_as_percent_of_the_mean_size": 3.1, "mean_absolute_difference_in_changes_between_members_as_percent_of_their_mean_size": 0.0}}}]}